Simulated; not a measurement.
{"formula": "C8H6EuNO8", "space_group": "P-1", "property": "band gap and magnetic moments under pressure", "method": {"name": "r²SCAN+rVV10, from cells of slightly less and more volume with the shape and atoms relaxed, at 0 K", "program": "dft", "known_error": "In our tests of r²SCAN on nine mostly stiff crystals without moments, the gap's dE/d ln V was on average 1.0 eV from the measured one and its dE/dP 7 meV per GPa, though a soft crystal's error per GPa can be many times that, and those tests say nothing of a magnet's slopes."}, "notes": ["The remaining notes are on the crystal's structure and ground state.", "r²SCAN puts Eu's filled 4f levels too high, which narrows the gap of a compound of divalent Eu or closes it, and its volume can be 5% too small. It also binds trivalent Eu too weakly, by about 0.6 eV for each Eu atom beyond its usual error, in our test against measurement.", "Beside the open 4f shell of trivalent Ce, Eu or Yb, the gap in r²SCAN+rVV10 usually opens at the 4f levels, and was 4 to 8 times too narrow in our tests on five oxides.", "r²SCAN+rVV10 can choose the wrong magnetic order, or give one to a crystal that really has none."], "caution": "Some of these results are doubtful; see the notes after them.", "structure": {"cell": {"a": 8.365, "b": 8.031, "c": 8.739, "alpha": 107.49, "beta": 113.25, "gamma": 89.42}, "sites": [["N", "2i", 0.0919, 0.3637, 0.2843], ["H", "2i", 0.0729, 0.1777, 0.8806], ["H", "2i", 0.1059, 0.6178, 0.6286], ["H", "2i", 0.2828, 0.3459, 0.1882], ["H", "2i", 0.3315, 0.7947, 0.9279], ["H", "2i", 0.3792, 0.8031, 0.5426], ["H", "2i", 0.3658, 0.6012, 0.4648], ["Eu", "2i", 0.3425, 0.2358, 0.6173], ["C", "2i", 0.0265, 0.2196, -0.0161], ["C", "2i", 0.0504, 0.9192, 0.5068], ["C", "2i", 0.0774, 0.6665, 0.7434], ["C", "2i", 0.147, 0.8231, 0.0474], ["C", "2i", 0.1444, 0.3133, 0.1511], ["C", "2i", 0.1984, 0.7622, 0.909], ["C", "2i", 0.2744, 0.9374, 0.2242], ["C", "2i", 0.459, 0.4376, 0.0307], ["O", "2i", 0.0396, 0.229, 0.5699], ["O", "2i", 0.2128, 0.0438, 0.3184], ["O", "2i", 0.2133, 0.9499, 0.5938], ["O", "2i", 0.2118, 0.4359, 0.4468], ["O", "2i", 0.3578, 0.3064, 0.9135], ["O", "2i", 0.4348, 0.9231, 0.2665], ["O", "2i", 0.4328, 0.711, 0.4848], ["O", "2i", 0.5023, 0.4781, 0.1937]], "relaxed_in": "r²SCAN+rVV10", "starting_structure": "a measured one from the Crystallography Open Database"}, "values": {"gap_slope_with_pressure_meV_per_GPa": 18.1, "gap_slope_with_log_volume_eV": -0.2, "least_direct_gap_slope_with_log_volume_eV": -0.17, "log_moment_slope_with_log_volume": 0.01, "hydrostatic_bulk_modulus_GPa": 10.8}, "ground_state": {"method": "r²SCAN+rVV10", "program": "dft", "energy_above_hull_meV_per_atom": 221, "band_gap_eV": 0.5, "magnetic_order": "ferromagnetic", "kind_of_order_is_decided_in_this_method": false}, "notes_on_the_results": {"notes": ["With 2% less and more volume (steps of 0.02 in ln V), and the shape and atoms relaxed, in the same magnetic order, the pressure changes by +0.22 and −0.21 GPa, which is a bulk modulus of 10.8 GPa. Each 1% of volume changes a by −0.21%, b by 1.05% and c by 0.40%, and the angles too.", "The r²SCAN+rVV10 gap changes by 0 meV when squeezed and by −7 meV when stretched, so dE/d ln V is −0.20 eV and dE/dP is 18.1 meV per GPa. The two sides differ, so that slope is rough.", "The least direct gap changes by 0 meV when squeezed and by −6 meV when stretched, so its dE/d ln V is −0.17 eV and its dE/dP is 15.2 meV per GPa. The two sides differ, so that slope is rough.", "The integral of the spin density's size, which is 0.26 μB per atom, changes by −0.01% when squeezed and by +0.03% when stretched, so d ln m/d ln V is 0.01. The net moment doesn't change.", "A slope of under 1 eV in the volume is within the method's error, so even its sign is unsure.", "The remaining notes are on the crystal's structure and ground state.", "Its volume ends 5% smaller than in the measured structure from which it began.", "Its Eu has a moment of about 6 μB, which marks it as trivalent, or nearly so. The real trivalent ion has no moment in its ground state, since its orbital moment, which is left out here, cancels its spin. r²SCAN+rVV10 also puts its one empty majority-spin 4f level at or just above the Fermi level, which closes any real gap or makes it far too narrow.", "The magnetic order is undecided, since the lowest states are too close to rank with confidence."]}, "run_times": {"this_property": ["r²SCAN+rVV10 relaxation in a fixed cell, 11 runs (48 atoms, 80 k-points, spin-polarised): from 80 s (5 steps) to 5.0 min (9 steps) on 16 vCPUs, summing to 36 min.", "r²SCAN+rVV10 single point with band energies, 3 runs (48 atoms, 80 k-points, bands at 63 k-points, spin-polarised): 61 to 72 s each on 16 vCPUs (AMD EPYC), summing to 3.3 min.", "Together these used 11 vCPU-hours."]}}